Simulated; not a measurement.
{"formula": "La2SeSF2", "space_group": "P4mm", "property": "relaxed structure and formation energy", "method": {"name": "r²SCAN", "program": "dft", "known_error": "On oxides and halides in our tests, it missed measured formation enthalpies by 0.07 eV per atom and volumes by 1% on average. Its competing phases and elements may have used any of our builds. Put on one zero, their energies agreed within 0.13 meV per atom in nine of ten, but about one magnetic run in fifty ended in another state."}, "notes": ["A learned potential took the relaxation's first steps, and DFT finished it. No distortion of lower symmetry was looked for, except any that an order of spins or orbitals brings, so the crystal may be unstable against one.", "The hull is built from a list of measured and predicted phases of these elements, in the same method. Most of those were relaxed by a learned potential and then loosely by DFT, which in a few left the potential's cell as it was.", "A label such as La1 counts that element's sites, in the structure's order.", "Our list of phases has no other structure of this formula, so none was compared.", "The gap in r²SCAN is typically 20 to 30% too narrow, by our tests."], "structure": {"cell": {"a": 4.106, "c": 7.08}, "sites": [["La", "1a", 0, 0, 0], ["La", "1b", 0.5, 0.5, 0.4475], ["Se", "1a", 0, 0, 0.5746], ["S", "1b", 0.5, 0.5, 0.8783], ["F", "2c", 0.5, 0, 0.2232]], "relaxed_in": "r²SCAN", "before_relaxation": {"source": "a calculated one from the Open Quantum Materials Database", "space_group": "P4mm", "cell": {"a": 4.069, "c": 7.069}, "sites": [["La", "1a", 0, 0, 0], ["La", "1b", 0.5, 0.5, 0.4503], ["Se", "1a", 0, 0, 0.5788], ["S", "1b", 0.5, 0.5, 0.8756], ["F", "2c", 0.5, 0, 0.2245]]}}, "values": {"formation_energy_eV_per_atom": -3.388, "energy_above_hull_meV_per_atom": 14, "cohesive_energy_eV_per_atom": 5.9, "band_gap_eV": 1.78, "gap_is_direct": true, "least_direct_gap_eV": 1.78, "density_g_per_cm3": 5.94, "volume_Å3_per_atom": 19.89, "magnetic_order": "none", "dimensions_of_bonding": 3, "is_polar": true, "nearest_neighbours_Å": {"La–F": 2.59, "La–Se": 3.01, "La–S": 3.03}, "neighbours": {"La1": "4 F at 2.59 Å, 1 Se at 3.01 Å and 4 S at 3.03 Å", "La2": "4 F at 2.60 Å, 4 Se at 3.04 Å and 1 S at 3.05 Å", "Se": "5 La (1 at 3.01 and 4 at 3.04 Å)", "S": "5 La (4 at 3.03 and 1 at 3.05 Å)", "F": "4 La (2 at 2.59 and 2 at 2.60 Å)"}, "lowest_mixture_of_other_formulas": [{"formula": "LaSF", "space_group": "P4/nmm", "share_of_atoms": 0.5, "formation_energy_eV_per_atom": -3.459, "structure_is_from": "the Materials Project"}, {"formula": "LaSeF", "space_group": "P6_3/mmc", "share_of_atoms": 0.5, "formation_energy_eV_per_atom": -3.346, "structure_is_from": "the Materials Project"}], "energy_above_that_mixture_meV_per_atom": 14}, "notes_on_the_results": {"notes": ["Through its 1 Se, 4 S and 4 F, La1 shares faces with 4 La, edges with 8 La, and corners with 4 La. Through its 4 Se, 1 S and 4 F, La2 shares faces with 4 La, edges with 8 La, and corners with 4 La.", "The formation energy is relative to double hcp La, trigonal Se, orthorhombic S₈ and F₂ molecules.", "No moments survive from a start with parallel spins.", "The band gap is direct, at Γ."]}, "run_times": {"relaxation_and_ground_state": ["The learned potential PET-MAD, first guess at the structure, which DFT may not use (6 atoms): 17 s on 4 vCPUs (AMD EPYC).", "r²SCAN single point, 2 runs (6 atoms): 11 s (72 k-points, spin-polarised) and 14 s (384 k-points) on 4 vCPUs (AMD EPYC).", "r²SCAN relaxation (6 atoms, 72 k-points, 6 steps): 16 s on 4 vCPUs (AMD EPYC).", "r²SCAN single point with band energies, 2 runs (6 atoms, 72 k-points): 6 s (bands at 3 k-points) and 14 s (bands at 66 k-points) on 4 vCPUs (AMD EPYC).", "Together these used 5.2 vCPU-minutes."]}}